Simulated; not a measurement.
{"formula": "C4H12BKO12Sr", "space_group": "P1", "property": "point defect", "of": {"defect": "H vacancy", "site_is_one_of": [["H", "1a", 0.0132, 0.7061, 0.723], ["H", "1a", 0.1225, 0.8542, 0.4184], ["H", "1a", 0.2246, 0.1017, 0.549], ["H", "1a", 0.3685, 0.89, 0.5892], ["H", "1a", 0.4797, 0.0238, 0.0085], ["H", "1a", 0.5181, 0.8896, 0.1905], ["H", "1a", 0.5756, 0.2024, 0.6861], ["H", "1a", 0.6183, 0.6329, 0.3975], ["H", "1a", 0.7045, 0.0041, 0.5832], ["H", "1a", 0.8285, 0.3869, 0.6942], ["H", "1a", 0.8387, 0.2712, 0.38], ["H", "1a", 0.9215, 0.7571, 0.4285]]}, "method": {"name": "r²SCAN+rVV10 supercell at one k-point, searched from several starting structures in PBEsol, corrected for its size, and set against HSE06's band edges", "program": "VASP 6.6.1, with our DFT code for the band edges and the permittivity, and pydefect 0.10.1 for the correction"}, "notes": ["The remaining notes are on the crystal's structure and ground state.", "The gap in r²SCAN+rVV10 is typically 20 to 30% too narrow, by our tests."], "caution": "Some of these results are doubtful; see the notes after them.", "structure": {"cell": {"a": 6.381, "b": 6.748, "c": 7.044, "alpha": 83.58, "beta": 73.29, "gamma": 75.94}, "sites": [["K", "1a", -0.0043, 0.0019, -0.0025], ["Sr", "1a", 0.3028, 0.4438, 0.1847], ["H", "1a", 0.0132, 0.7061, 0.723], ["H", "1a", 0.1225, 0.8542, 0.4184], ["H", "1a", 0.2246, 0.1017, 0.549], ["H", "1a", 0.3685, 0.89, 0.5892], ["H", "1a", 0.4797, 0.0238, 0.0085], ["H", "1a", 0.5181, 0.8896, 0.1905], ["H", "1a", 0.5756, 0.2024, 0.6861], ["H", "1a", 0.6183, 0.6329, 0.3975], ["H", "1a", 0.7045, 0.0041, 0.5832], ["H", "1a", 0.8285, 0.3869, 0.6942], ["H", "1a", 0.8387, 0.2712, 0.38], ["H", "1a", 0.9215, 0.7571, 0.4285], ["B", "1a", 0.8024, 0.483, 0.1463], ["C", "1a", 0.2039, 0.4005, 0.7325], ["C", "1a", 0.6, 0.6684, 0.7767], ["C", "1a", 0.7867, 0.4923, 0.8132], ["C", "1a", 0.9961, 0.5669, 0.8162], ["O", "1a", 0.0595, 0.7856, 0.3379], ["O", "1a", 0.2167, 0.9588, 0.5815], ["O", "1a", 0.2436, 0.3643, 0.5529], ["O", "1a", 0.3172, 0.3051, 0.848], ["O", "1a", 0.4233, 0.7201, 0.9099], ["O", "1a", 0.5025, 0.0314, 0.1371], ["O", "1a", 0.6008, 0.6102, 0.2695], ["O", "1a", 0.6402, 0.7533, 0.602], ["O", "1a", 0.7252, 0.1364, 0.6064], ["O", "1a", 0.7283, 0.3906, 0.9996], ["O", "1a", 0.9269, 0.3315, 0.2596], ["O", "1a", 0.9632, 0.6026, 0.0165]], "relaxed_in": "r²SCAN+rVV10", "starting_structure": "a measured one from the Crystallography Open Database"}, "values": {"stable_charges": null, "transition_levels": null, "formation_energy_with_fermi_level_at_valence_band_top_eV": null, "formation_energy_with_fermi_level_in_mid_gap_eV": null}, "ground_state": {"method": "r²SCAN+rVV10", "program": "our DFT code", "energy_above_hull_meV_per_atom": 69, "magnetic_order": "none"}, "notes_on_the_results": {"notes": ["Charges from +3 to −1 were calculated, in a supercell of 124 atoms whose images lie 10.3 Å apart. There, at one mean-value k-point, away from Γ, VASP relaxed seven defect structures with PBEsol, and then, with r²SCAN+rVV10, the best at each charge that the defect held. A relaxation stops, often at its first step in the second functional, once it is predicted to gain under 4 meV more in the first or 8 meV in the second, and that gain is counted. One that runs out of steps may have up to 50 meV left. The size correction (after Kumagai and Oba) uses a static permittivity of 5.0 to 5.7 by axis. Of the twelve sites that H has, only three were calculated.", "The band edges are HSE06's, by our DFT code, 6.2 eV apart. Aligned by the mean electrostatic potential, HSE06's valence-band top lies 0.79 eV below r²SCAN+rVV10's, and its conduction-band bottom 0.55 eV above r²SCAN+rVV10's, whose gap is 4.83 eV with the supercell's settings. Unless it is said below, a deep level stays put while those edges move, so its depth changes by that edge's shift.", "The defect's levels aren't settled, since at a charge of +3, +1 and 0 a run didn't finish or didn't settle.", "The study goes on without counting those runs of the defect, so none of the numbers below is settled. That leaves no calculated state at a charge of +3 and +1, though one there may be stable. It may lie far lower, so any formation energy below may be far too high, and any charge beyond those that were calculated is a guess. As the Fermi level rises through the gap, the defect's charge goes from 0 to −1. (0/−1) lies 1.96 eV above the valence-band top and 4.22 eV below the conduction-band bottom.", "At a charge of 0, with one unpaired electron and 81% of the atoms' spin on one O, its nearest O (at first 0.97 Å away) moves about 0.4 Å outwards. At a charge of −1, its nearest O (at first 0.97 Å away) moves about 0.3 Å outwards.", "Formation energy, not settled: 1.36 eV with the Fermi level in mid-gap (2.49 eV at the valence-band top and −1.73 eV at the conduction-band bottom), with a chemical potential, counted from the element at 0 K, of −0.46 eV for H, in equilibrium with elemental C, solid H₂O from the Materials Project, solid K₂B₄O₅(OH)₄·H₂O, solid KHCO₃ from the Materials Project and solid KB₅O₇(OH)₂·H₂O from the Materials Project. By these energies the crystal can't form from H₂ and O₂ at 1000 K and 1 bar (−0.71 eV for H and −1.10 eV for O), so, of the growths that its competing phases allow, the one that needs the least of those gases is taken, whether or not it is the best. Where the energy is below zero, the defect would form until it had moved the Fermi level. These energies put the crystal 69 meV per atom above its competing phases of other formulas, so it is taken as level with them, which narrows the chemical potentials' range or fixes them.", "At a charge of 0 the defect can capture an electron from the conduction-band bottom, which frees 4.22 eV. Its luminescence isn't settled, since its levels aren't, so these numbers are only for information. The atoms then move, by 5.3 amu^½ Å in mass-weighted distance, and give 2.02 eV to phonons, so the emission peaks at 2.20 eV. Of that relaxation, 0.47 eV is the correction for the cell's size, mostly for the ions' polarisation beyond it. The motion and its forces are only those within the cell. By the forces that set off that motion, the phonons' mean energy is 95 meV, and so the Huang–Rhys factor is 21. That makes the band 1.03 eV wide at half its height in the cold, and 1.06 eV at 300 K. The two states' parabolas cross 0.60 eV up, which is the classical barrier to capture without light. Any error in HSE06's gap passes into these energies.", "At a charge of +3, +1 and 0 at least one starting structure didn't settle, or rearranged the whole cell, and is left out. It didn't settle on every site, so a lower one may have been missed."], "on_the_method": {"known_error": "This sort of defect wasn't checked systematically, but donors' levels deeper than 0.1 eV were 0.4 eV from measured ones on average, and anion vacancies' 0.6 eV; formation energies were 0.5 eV off for Schottky and Frenkel pairs, nearly all in halides, and a like calculation of neutral oxygen vacancies was 0.8 eV off."}}, "run_times": {"this_property": ["Our DFT code, r²SCAN single point, 2 runs (31 atoms): 7 s (36 k-points) and 22 s (140 k-points) on 16 vCPUs (AMD EPYC).", "Our DFT code, r²SCAN single point with band energies, 3 runs (31 atoms, 36 k-points): from 9 s (bands at 15 k-points) to 19 s (bands at 151 k-points) on 16 vCPUs (AMD EPYC), summing to 38 s.", "Our DFT code, HSE06 single point with band energies (31 atoms, 3×3×3 k-mesh, bands at 1 k-point): 92 s on 16 vCPUs (Intel Xeon).", "Our DFT code, r²SCAN single point with band energies (31 atoms, 80 k-points, bands at 4 k-points): 25 s on 16 vCPUs (Intel Xeon).", "Our DFT code, r²SCAN DFPT Γ-point phonons, permittivity and Born charges with their ground state (31 atoms, 36 k-points, further k-points of its own for the field's response): 2.4 min on 16 vCPUs (Intel Xeon).", "pydefect, finite-size charge corrections, 4 runs: 2 to 3 s each on 4 vCPUs (AMD EPYC), summing to 9 s.", "Its runs, timed or not, include those on the perfect crystal, and any on an element, but not those behind its hull of competing phases."]}}